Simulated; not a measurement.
{"formula": "V4C2SbS", "space_group": "P-6m2", "property": "magnetocrystalline anisotropy and orbital moments", "method": {"name": "r²SCAN with spin–orbit coupling, in the projected form, by second variation, summed by tetrahedra", "program": "dft", "known_error": "On 20 ferromagnetic metals in our tests, given their measured structures and orders, it had the measured easy direction for 16 and the anisotropy constant within a factor of two for 10, but another order can reverse its sign. r²SCAN has no unique form for spins that can tilt. On 60 random magnets with small cells, in the DFT code but with smearing, older PAW data and coarser k-meshes, the spin–orbit part in its multicollinear form, which we trust less, differed from the projected form's by a median of 21%, and had the other sign for 6. In the projected form, second variation came within 10% of self-consistent runs for 56 of the 58 of those that had both."}, "notes": ["In the calculated order, spins are opposed in all of the V1–V2 pairs at 2.69 Å and in none of the V1–V1 pairs at 3.15 Å. An element's sites are numbered as they come in the structure. The real crystal's pattern can be another.", "The anisotropy is for 0 K, and includes the dipolar energy. We haven't tested the orbital moments against measurements.", "The remaining notes are on the crystal's structure and ground state.", "r²SCAN can give a metal moments that are too large, or that the real one lacks, and can choose the wrong order."], "caution": "The crystal's structure or ground state is in some doubt; see the notes after the results.", "values": {"anisotropy_constant_MJ_per_m3": -0.11, "anisotropy_energy_meV_per_magnetic_atom": -0.017, "easy_plane_at_right_angles_to": "c", "direction_is_clear_of_the_k_point_error": true, "orbital_moments_μB": {"spins along c": {"V1": -0.008, "V2": -0.009}, "spins along a": {"V1": -0.007, "V2": -0.002}}}, "structure": {"cell": {"a": 3.148, "c": 11.583}, "sites": [["V", "2g", 0, 0, 0.3596], ["V", "2h", "1/3", "2/3", 0.1885], ["C", "2i", "2/3", "1/3", 0.2694], ["Sb", "1a", 0, 0, 0], ["S", "1d", "1/3", "2/3", 0.5]], "relaxed_in": "r²SCAN", "starting_structure": "a calculated one from the Open Quantum Materials Database"}, "ground_state": {"method": "r²SCAN", "program": "dft", "energy_above_hull_meV_per_atom": 126, "magnetic_order": "antiferromagnetic", "kind_of_order_is_decided_in_this_method": false}, "notes_on_the_results": {"notes": ["Spin–orbit coupling is added to the collinear state by second variation. In r²SCAN the spin moments within atomic spheres are V1 ±0.41, V2 ±0.68, Sb ±0.04 μB.", "The spins lie in the plane at right angles to c. Along c they cost 0.0171 meV per magnetic atom more, so K = −0.110 MJ/m³, to within about 0.022 from the k-points and how they are summed.", "In meV per magnetic atom, the energy along a less that along c is made of −0.0177 from spin–orbit coupling in second variation with smearing, +0.0068 from removing the smearing and −0.0061 from the dipolar fields between the atoms (without a sample's shape). Half the change in each element's spin–orbit energy is V +0.0011, C +0.0000, Sb −0.0171, S −0.0003. That splits what two elements cause together equally between them, and would add up to the first part if second order were exact.", "Orbital moments are means over a site's atoms, projected on orthogonalised (Löwdin) atomic orbitals, in second variation, and positive where parallel to the atom's spin.", "The dipolar part is summed over the spin density of the run without spin–orbit coupling. It leaves out each atom's field on itself, taking an atom to be all the points that lie nearest to it. With touching spheres as the atoms, it would be −0.0051 meV per magnetic atom, in place of −0.0061.", "In its projected form, r²SCAN sees the spin density only along the direction that is being tested, so a tilt of the spins away from that direction has no exchange field.", "The finest k-mesh has 7,776 points. The directions' energies are summed on it by tetrahedra, which have no smearing but converge more slowly with the k-mesh. The density, the spin and orbital moments and the elements' shares have a Gaussian smearing of 0.1 eV. The PAW data and the cutoff, of 429 eV, are the defaults of the DFT code.", "The remaining notes are on the crystal's structure and ground state.", "The magnetic order is undecided, since the lowest states are too close to rank with confidence."]}, "run_times": {"this_property": ["r²SCAN single point (16 atoms, 288 k-points, spin-polarised): 24 s on 4 vCPUs (Intel Xeon).", "NumPy and SciPy, dipolar sum over the spin density: 6 s on 4 vCPUs (Intel Xeon).", "r²SCAN single point with force-theorem magnetic anisotropy, continued from the converged state, 3 runs (16 atoms, 288 k-points, spin-polarised): from 2.1 min to 14 min (7,776-point k-mesh for the non-self-consistent bands) on 4 vCPUs (Intel Xeon), summing to 23 min.", "Together these used 96 vCPU-minutes."]}}